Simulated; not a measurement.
{"formula": "Ba2Pt2Ga3Sn", "space_group": "Cm", "property": "relaxed structure and formation energy", "method": {"name": "r²SCAN", "program": "our DFT code", "known_error": "On alloys and other crystals with few anions or none in our tests, it missed measured formation enthalpies by 0.05 eV per atom and volumes by 1.5% on average. Its competing phases and elements may have used any of our builds. Put on one zero, their energies agreed within 0.13 meV per atom in nine of ten, but about one magnetic run in fifty ended in another state."}, "notes": ["A learned potential took the relaxation's first steps, and DFT finished it. No distortion of lower symmetry was looked for, except any that an order of spins or orbitals brings, so the crystal may be unstable against one.", "The values with spin–orbit coupling rest on a further run, with no atom moved. All the others leave it out. In our tests on six compounds, our DFT code and VASP differed by 0.01 eV per atom on average in the coupling's effect on the formation energy.", "The hull is built from a list of measured and predicted phases of these elements, in the same method. Most of those were relaxed by a learned potential and then loosely by DFT, which in a few left the potential's cell as it was.", "In our tests the cohesive energies of 22 transition metals missed by 0.4 eV per atom on average, and a compound carries its elements' errors in proportion.", "The states at the Fermi level are averaged over about 0.1 eV.", "A label such as Ba1 counts that element's sites, in the structure's order.", "The formation energy is relative to bcc Ba, fcc Pt, α-Ga and grey Sn.", "Our list of phases has no other structure of this formula, so none was compared.", "r²SCAN puts grey tin, the reference for Sn, about 0.1 eV per atom too far below white tin, the metal (against the real difference in Mehl et al., arXiv:2010.07168). So a metal's formation energy can be about 0.1 eV too high for each Sn atom, as our fit to measured intermetallics also finds, with a wide scatter. That changes its energy above the hull only where elemental Sn is a competing phase."], "values": {"formation_energy_eV_per_atom": -0.793, "energy_above_hull_meV_per_atom": 39, "cohesive_energy_eV_per_atom": 4.19, "band_gap_eV": 0.0, "states_at_fermi_level_per_eV_per_atom": 0.5, "unenhanced_sommerfeld_coefficient_mJ_per_K2_per_mol_of_atoms": 1.19, "density_g_per_cm3": 8.33, "volume_Å3_per_atom": 24.73, "magnetic_order": "none", "formation_energy_with_spin_orbit_eV_per_atom": -0.78, "band_gap_with_spin_orbit_eV": 0.0, "states_at_fermi_level_with_spin_orbit_per_eV_per_atom": 0.51, "dimensions_of_bonding": 3, "is_polar": true, "nearest_neighbours_Å": {"Pt–Ga": 2.57, "Pt–Sn": 2.72, "Ba–Pt": 3.3}, "neighbours": {"Ba1": "3 Pt (1 at 3.30 and 2 at 3.62 Å), 8 Ga at 3.44 to 3.82 Å, 2 Sn at 3.52 Å and 4 Ba (1 at 3.85, 1 at 3.98 and 2 at 4.29 Å) [1 more Pt at 4.14 Å]", "Ba2": "3 Pt at 3.48 Å, 7 Ga at 3.51 to 3.92 Å, 3 Sn (2 at 3.72 and 1 at 3.80 Å) and 4 Ba (1 at 3.85, 1 at 3.98 and 2 at 4.29 Å) [2 more Pt at 4.18 to 4.27 Å]", "Pt1": "5 Ga (1 at 2.57, 2 at 2.58 and 2 at 2.63 Å), 1 Sn at 2.72 Å and 3 Ba (1 at 3.30 and 2 at 3.62 Å)", "Pt2": "4 Ga (1 at 2.57, 2 at 2.61 and 1 at 2.65 Å), 2 Sn at 2.73 Å and 3 Ba at 3.48 Å", "Ga1": "3 Pt (1 at 2.57 and 2 at 2.61 Å), 1 Sn at 2.89 Å, 2 Ga at 2.93 Å and 5 Ba (2 at 3.44, 1 at 3.59 and 2 at 3.92 Å)", "Ga2": "3 Pt (2 at 2.63 and 1 at 2.65 Å), 1 Ga at 2.78 Å, 2 Sn at 3.04 Å and 5 Ba (2 at 3.52, 1 at 3.74 and 2 at 3.82 Å)", "Ga3": "3 Pt (1 at 2.57 and 2 at 2.58 Å), 3 Ga (1 at 2.78 and 2 at 2.93 Å) and 5 Ba (2 at 3.51, 1 at 3.63 and 2 at 3.77 Å)", "Sn": "3 Pt (1 at 2.72 and 2 at 2.73 Å), 3 Ga (1 at 2.89 and 2 at 3.04 Å) and 5 Ba (2 at 3.52, 2 at 3.72 and 1 at 3.80 Å)"}, "lowest_mixture_of_other_formulas": [{"formula": "BaPt2Ga4", "space_group": "Pnma", "share_of_atoms": 0.438, "formation_energy_eV_per_atom": -0.76, "structure_is_by_analogy": true}, {"formula": "BaPt2Ga2", "space_group": "P2_1/c", "share_of_atoms": 0.312, "formation_energy_eV_per_atom": -0.92, "structure_is_from": "the Materials Project"}, {"formula": "BaSn", "space_group": "Cmcm", "share_of_atoms": 0.25, "formation_energy_eV_per_atom": -0.846, "structure_is_from": "the Materials Project"}], "energy_above_that_mixture_meV_per_atom": 39}, "structure": {"cell": {"a": 12.436, "b": 4.294, "c": 7.41, "beta": 90.86}, "sites": [["Ba", "2a", 0, 0, 0], ["Ba", "2a", 0.1024, 0, 0.5118], ["Pt", "2a", 0.2657, 0, 0.0089], ["Pt", "2a", 0.823, 0, 0.5231], ["Ga", "2a", 0.3679, 0, 0.7094], ["Ga", "2a", 0.726, 0, 0.2017], ["Ga", "2a", 0.7252, 0, 0.8268], ["Sn", "2a", 0.3845, 0, 0.3207]], "relaxed_in": "r²SCAN", "before_relaxation": {"source": "a calculated one from the Open Quantum Materials Database", "space_group": "Cm", "cell": {"a": 12.365, "b": 4.337, "c": 7.472, "beta": 90.72}, "sites": [["Ba", "2a", 0, 0, 0], ["Ba", "2a", 0.1065, 0, 0.5144], ["Pt", "2a", 0.2684, 0, 0.009], ["Pt", "2a", 0.8262, 0, 0.5235], ["Ga", "2a", 0.3742, 0, 0.7097], ["Ga", "2a", 0.7241, 0, 0.2034], ["Ga", "2a", 0.7236, 0, 0.8264], ["Sn", "2a", 0.389, 0, 0.3198]]}}, "notes_on_the_results": {"notes": ["No moments survive from a start with parallel spins."]}, "run_times": {"relaxation_and_ground_state": ["The learned potential PET-MAD, first guess at the structure, which DFT may not use (8 atoms): 17 s on 4 vCPUs (AMD EPYC).", "Our DFT code, r²SCAN single point, 3 runs (8 atoms): from 16 s (162 k-points, light settings) to 26 s (162 k-points, spin-polarised, light settings) on 4 vCPUs (AMD EPYC), summing to 67 s.", "Our DFT code, r²SCAN single point (8 atoms, 480 k-points): 16 s on 16 vCPUs (AMD EPYC).", "Our DFT code, r²SCAN relaxation, 2 runs (8 atoms, 5 steps): 16 s (200 k-points) and 27 s (480 k-points) on 16 vCPUs (AMD EPYC).", "Our DFT code, r²SCAN single point with band energies (8 atoms, 240 k-points, bands at 315 k-points): 20 s on 16 vCPUs (AMD EPYC).", "Our DFT code, r²SCAN single point with density of states (8 atoms, 96 k-points, 768-point k-mesh for the density of states): 19 s on 16 vCPUs (AMD EPYC).", "Our DFT code, r²SCAN+SOC single point with density of states (8 atoms, 96 k-points, 768-point k-mesh for the density of states): 57 s on 16 vCPUs (AMD EPYC).", "Together these used 47 vCPU-minutes."]}}